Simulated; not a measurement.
{"formula": "Pb5Zr3Ti2O15", "space_group": "Cm", "property": "large polarons", "method": {"name": "r²SCAN, by Fröhlich's model and Feynman's solution of it, from the band masses, the Born charges and the vibrations at Γ", "program": "dft", "known_error": "In our tests on six simple semiconductors and halides, the electrons' coupling lay within 20% of the value that follows from measurements in five (listed by Devreese, arXiv:cond-mat/0004497) and was half of it in CuCl (whose measured phonon we took from memory), and holes, edges of d or f bands and compounds of Pb, Bi or Po weren't tested."}, "notes": ["Spin–orbit coupling is left out. Where an edge is made of the levels of Pb, other than s levels, it can change that carrier's mass severalfold, and the other values change with the mass.", "Masses are in electron masses, at the polar phonons' energy from each band edge, and α is the Fröhlich coupling. The model leaves out short-range forces, which can trap a carrier whatever its α.", "Here k is in the reciprocal vectors of the cell that is given.", "The remaining notes are on the crystal's structure and ground state.", "In a wide-gap oxide of Ti, V, Nb, Ta, Mo or W, the gap in r²SCAN is typically 0 to 15% below the measured edge of absorption, by our tests.", "With spin–orbit coupling a gap in r²SCAN is usually too narrow, so it needn't be nearer the real one than the gap without."], "caution": "Some of these results are doubtful; see the notes after them.", "structure": {"cell": {"a": 17.286, "b": 5.779, "c": 7.194, "beta": 105.52}, "sites": [["Pb", "2a", 0, 0, 0], ["Pb", "2a", 0.1833, 0, 0.8013], ["Pb", "2a", 0.3999, 0, 0.6043], ["Pb", "2a", 0.5895, 0, 0.4035], ["Pb", "2a", 0.7812, 0, 0.1879], ["Zr", "2a", 0.3885, 0, 0.0543], ["Zr", "2a", 0.7892, 0, 0.6551], ["Zr", "2a", 0.9903, 0, 0.454], ["Ti", "2a", 0.1926, 0, 0.2646], ["Ti", "2a", 0.5919, 0, 0.8634], ["O", "2a", 0.0918, 0, 0.3165], ["O", "2a", 0.2809, 0, 0.1229], ["O", "2a", 0.4908, 0, 0.9157], ["O", "2a", 0.6837, 0, 0.729], ["O", "2a", 0.8813, 0, 0.5072], ["O", "4b", 0.0426, 0.2635, 0.6335], ["O", "4b", 0.1386, 0.2482, 0.021], ["O", "4b", 0.236, 0.2525, 0.4132], ["O", "4b", 0.3436, 0.2383, 0.8215], ["O", "4b", 0.4469, 0.2581, 0.2245]], "relaxed_in": "r²SCAN", "starting_structure": "a calculated one from the Materials Project"}, "values": {"electron_frohlich_coupling": null, "electron_polaron_binding_meV": null, "electron_polaron_mass_m_e": null, "hole_frohlich_coupling": null, "hole_polaron_binding_meV": null, "hole_polaron_mass_m_e": null, "mean_longitudinal_polar_phonon_meV": 58}, "ground_state": {"method": "r²SCAN", "program": "dft", "energy_above_hull_meV_per_atom": 33, "magnetic_order": "none"}, "notes_on_the_results": {"notes": ["ε∞ is 5.87 and ε₀ is 96.6, and 1/ε∞ − 1/ε₀, as a mean over directions, is 0.158. The longitudinal polar modes that screen most lie between 23 and 86 meV. One mean stands for them only roughly.", "Electrons, at the zone-boundary point k = (0, 0, 0.5): the conductivity mass is 0.58, and α uses ⟨√m⟩² = 1.8. Summed over the polar modes, α is 3.39, and with a mean phonon of 58 meV the length √(ħ/2mω) is 6.1 Å. The polaron is bound by 206 meV, and its mass is 1.1. By direction and band, the masses run from about 0.70 to 28 or more, so one mass stands for them only roughly. None of these numbers for the electrons counts as a value, since in some directions their band turns back short of the energy at which its mass is fitted, which can make the conductivity mass several times too light, and since in r²SCAN another valley at Γ, or a flat stretch of the band, lies within 0.05 eV of their edge, and the model leaves that out.", "Holes, at the zone-boundary point k = (0, 0, 0.5): the conductivity mass is 0.76, and α uses ⟨√m⟩² = 0.88. Summed over the polar modes, α is 2.39, and with a mean phonon of 58 meV the length √(ħ/2mω) is 8.6 Å. The polaron is bound by 143 meV, and its mass is 1.4. With the band's anisotropy, the coupling is taken to add to the polaron's mass as α = 2.87 would in a round band. By direction and band, the masses run from about 0.36 to 1.7 or more, so one mass stands for them only roughly. None of these numbers for the holes counts as a value, since in r²SCAN another valley at the zone-boundary point k = (0.5, 0.5, −0.5), or a flat stretch of the band, lies within 0.05 eV of their edge, and the model leaves that out.", "In this method a strain lowers the structure's energy, so it is mechanically unstable, and these values are for it undistorted."]}, "run_times": {"this_property": ["r²SCAN DFPT Γ-point phonons, permittivity and Born charges with their ground state (25 atoms, 36 k-points, further k-points of its own for the field's response): 8.9 min on 4 vCPUs (AMD EPYC).", "r²SCAN DFPT Γ-point phonons with their ground state (25 atoms, 120 k-points): 10 s on one H100 GPU.", "r²SCAN single point with band energies, 6 runs (25 atoms, 36 k-points): from 28 s (bands at 8 k-points) to 2.5 min (bands at 105 k-points) on 4 vCPUs, summing to 5.7 min.", "Together these used 58 vCPU-minutes and 10 s of an H100."]}}